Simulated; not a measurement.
{"formula": "Ge13Si18P", "space_group": "Pm", "property": "electric field gradients and quadrupole couplings", "method": {"name": "r²SCAN", "program": "dft", "known_error": "In our tests on 74 crystals, 83 quadrupole couplings of various elements lay typically 10% from the measured ones, and within 25% four times in five, though small ones can be far off."}, "notes": ["The gradients are for atoms at rest. Vzz is the tensor's principal value of largest size. A coupling is the size of eQVzz/h, for the isotope's tabulated quadrupole moment Q (Stone, IAEA, INDC(NDS)-0833, 2021). A site's number counts its element's sites in the structure's order."], "caution": "Some of these results are doubtful; see the notes after them.", "values": {"sites": {"Ge1": {"Vzz_1e21_V_per_m2": 2.09, "asymmetry": 0.16, "Vzz_axis": "towards a neighbouring Ge", "isotope": "73Ge", "quadrupole_coupling_size_MHz": 9.9, "highest_NQR_line_MHz": 1.65}, "Ge2": {"Vzz_1e21_V_per_m2": 2.31, "asymmetry": 0.15, "Vzz_axis": "towards a neighbouring Ge", "isotope": "73Ge", "quadrupole_coupling_size_MHz": 10.9, "highest_NQR_line_MHz": 1.82}, "Ge3": {"Vzz_1e21_V_per_m2": 2.7, "asymmetry": 0.07, "Vzz_axis": "towards a neighbouring Ge", "isotope": "73Ge", "quadrupole_coupling_size_MHz": 12.8, "highest_NQR_line_MHz": 2.14}, "Ge4": {"Vzz_1e21_V_per_m2": -3.13, "asymmetry": 0.98, "isotope": "73Ge", "quadrupole_coupling_size_MHz": 14.8, "highest_NQR_line_MHz": 2.27}, "Ge5": {"Vzz_1e21_V_per_m2": -1.08, "asymmetry": 0.75, "Vzz_axis": "towards a neighbouring Si", "isotope": "73Ge", "quadrupole_coupling_size_MHz": 5.13, "highest_NQR_line_MHz": 0.815}, "Ge6": {"Vzz_1e21_V_per_m2": -1.98, "asymmetry": 0.71, "Vzz_axis": "towards a neighbouring Si", "isotope": "73Ge", "quadrupole_coupling_size_MHz": 9.37, "highest_NQR_line_MHz": 1.5}, "Ge7": {"Vzz_1e21_V_per_m2": 2.79, "asymmetry": 0.11, "Vzz_axis": "towards a neighbouring Ge", "isotope": "73Ge", "quadrupole_coupling_size_MHz": 13.2, "highest_NQR_line_MHz": 2.2}, "Ge8": {"Vzz_1e21_V_per_m2": 9.3, "asymmetry": 0.23, "Vzz_axis": "towards a neighbouring P", "isotope": "73Ge", "quadrupole_coupling_size_MHz": 44.1, "highest_NQR_line_MHz": 7.31}, "Ge9": {"Vzz_1e21_V_per_m2": -1.96, "asymmetry": 0.76, "Vzz_axis": "towards a neighbouring Si", "isotope": "73Ge", "quadrupole_coupling_size_MHz": 9.27, "highest_NQR_line_MHz": 1.47}, "Ge10": {"Vzz_1e21_V_per_m2": -1.97, "asymmetry": 0.49, "Vzz_axis": "at 18° to its shortest bond (to Si)", "isotope": "73Ge", "quadrupole_coupling_size_MHz": 9.31, "highest_NQR_line_MHz": 1.52}, "Ge11": {"Vzz_1e21_V_per_m2": -2.21, "asymmetry": 0.28, "Vzz_axis": "at 52° to its shortest bond (to Si)", "isotope": "73Ge", "quadrupole_coupling_size_MHz": 10.5, "highest_NQR_line_MHz": 1.73}, "Ge12": {"Vzz_1e21_V_per_m2": 0.37, "asymmetry": 0.52, "Vzz_axis": "along c", "isotope": "73Ge", "quadrupole_coupling_size_MHz": 1.76, "highest_NQR_line_MHz": 0.287}, "Ge13": {"Vzz_1e21_V_per_m2": 2.35, "asymmetry": 0.21, "Vzz_axis": "towards a neighbouring Ge", "isotope": "73Ge", "quadrupole_coupling_size_MHz": 11.1, "highest_NQR_line_MHz": 1.85}, "Si1": {"Vzz_1e21_V_per_m2": -0.98, "asymmetry": 0.01}, "Si2": {"Vzz_1e21_V_per_m2": -0.82, "asymmetry": 0.04}, "Si3": {"Vzz_1e21_V_per_m2": 0.79, "asymmetry": 0.87}, "Si4": {"Vzz_1e21_V_per_m2": 3.19, "asymmetry": 0.25}, "Si5": {"Vzz_1e21_V_per_m2": 0.74, "asymmetry": 0.51}, "Si6": {"Vzz_1e21_V_per_m2": 0.87, "asymmetry": 0.43}, "Si7": {"Vzz_1e21_V_per_m2": -0.34, "asymmetry": 0.95}, "Si8": {"Vzz_1e21_V_per_m2": 1.19, "asymmetry": 0.33}, "Si9": {"Vzz_1e21_V_per_m2": 0.9, "asymmetry": 0.41}, "Si10": {"Vzz_1e21_V_per_m2": 0.77, "asymmetry": 0.38}, "Si11": {"Vzz_1e21_V_per_m2": -0.72, "asymmetry": 0.2}, "Si12": {"Vzz_1e21_V_per_m2": -0.82, "asymmetry": 0.17}, "Si13": {"Vzz_1e21_V_per_m2": -1.05, "asymmetry": 0.29}, "Si14": {"Vzz_1e21_V_per_m2": -0.88, "asymmetry": 0.78}, "Si15": {"Vzz_1e21_V_per_m2": -0.82, "asymmetry": 0.06}, "Si16": {"Vzz_1e21_V_per_m2": -0.97, "asymmetry": 0.25}, "Si17": {"Vzz_1e21_V_per_m2": 0.26, "asymmetry": 0.67}, "Si18": {"Vzz_1e21_V_per_m2": 4.03, "asymmetry": 0.35}, "P": {"Vzz_1e21_V_per_m2": 1.68, "asymmetry": 0.82}}}, "structure": {"cell": {"a": 5.497, "b": 3.926, "c": 31.142, "beta": 90}, "sites": [["Ge", "1a", 0, 0, 0], ["Ge", "1a", -0.0009, 0, 0.2506], ["Ge", "1a", -0.0018, 0, 0.5031], ["Ge", "1a", 0.0104, 0, 0.8753], ["Ge", "1a", 0.2481, 0, 0.5683], ["Ge", "1a", 0.249, 0, 0.3157], ["Ge", "1a", 0.2599, 0, 0.0641], ["Ge", "1a", 0.2703, 0, 0.811], ["Ge", "1b", 0.5091, 0.5, 0.3146], ["Ge", "1b", 0.5096, 0.5, 0.5673], ["Ge", "1b", 0.7479, 0.5, 0.8758], ["Ge", "1b", 0.759, 0.5, 0.1265], ["Ge", "1b", 0.7591, 0.5, 0.3797], ["Si", "1a", 0.0103, 0, 0.1271], ["Si", "1a", 0.0089, 0, 0.3797], ["Si", "1a", 0.2606, 0, 0.9383], ["Si", "1a", 0.2621, 0, 0.6917], ["Si", "1a", 0.2587, 0, 0.1885], ["Si", "1a", 0.2583, 0, 0.441], ["Si", "1a", 0.9983, 0, 0.6316], ["Si", "1b", 0.5, 0.5, 0.9392], ["Si", "1b", 0.5003, 0.5, 0.189], ["Si", "1b", 0.4992, 0.5, 0.4418], ["Si", "1b", 0.5057, 0.5, 0.6922], ["Si", "1b", 0.5104, 0.5, 0.0631], ["Si", "1b", 0.5213, 0.5, 0.8103], ["Si", "1b", 0.7495, 0.5, 0.0005], ["Si", "1b", 0.7492, 0.5, 0.2504], ["Si", "1b", 0.7483, 0.5, 0.5031], ["Si", "1b", 0.7561, 0.5, 0.6308], ["Si", "1b", 0.7804, 0.5, 0.7504], ["P", "1a", 0.0031, 0, 0.7502]], "relaxed_in": "r²SCAN", "starting_structure": "a calculated one from the Open Quantum Materials Database"}, "ground_state": {"method": "r²SCAN", "program": "dft", "energy_above_hull_meV_per_atom": 34, "magnetic_order": "none"}, "notes_on_the_results": {"notes": ["At Ge5, a coarser mesh of k-points changes the gradient by 6%.", "At Ge12, a coarser mesh of k-points changes the gradient by 9%.", "By Löwdin's projections, Ge4's p orbital along the axis of Vzz holds 0.93 electrons, and the two across it 0.90 each on average; Ge7's p orbital along the axis of Vzz holds 0.91 electrons, and the two across it 0.94 each on average; Ge8's p orbital along the axis of Vzz holds 0.79 electrons, and the two across it 0.94 each on average. These counts move charge from anions to cations, so they compare only between sites with like neighbours, and to about 0.03 electron. In our tests an imbalance of under 0.2 electron followed the gradient poorly.", "At Si1, Si2, Si3, Si4, Si5, Si6, Si7, Si8, Si9, Si10, Si11, Si12, Si13, Si14, Si15, Si16, Si17, Si18 and P, a coarser mesh of k-points may change the gradient by up to a quarter, or by 0.04 × 10²¹ V/m² where it is small.", "Where the asymmetry is near 1, Vzz's sign and axis say little."]}, "run_times": {"this_property": ["r²SCAN single point with electric field gradients, 2 runs (32 atoms): 26 s (80 k-points) and 41 s (160 k-points) on 16 vCPUs (AMD EPYC).", "r²SCAN single point (32 atoms, 140 k-points): 39 s on 16 vCPUs (AMD EPYC).", "Together these used 28 vCPU-minutes."]}}